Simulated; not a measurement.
{"formula": "Rb2PaCl4F2", "space_group": "C2/m", "property": "refractive index and optical absorption", "method": {"name": "r²SCAN+rVV10 by independent particles, moved to HSE06's gap, without excitons, local fields, phonons or spin–orbit coupling", "program": "dft", "known_error": "We have no test on magnets, and in our tests on 54 other crystals with direct gaps over 1.2 eV, it missed the refractive index measured below the gap by 3% on average."}, "notes": ["Spin–orbit coupling, which is left out, splits a partly filled f shell, and may change the gap and this spectrum markedly.", "The onsets share the error of HSE06's gap. We have no test on such magnets, and in our tests on four magnetic dioxides of actinides HSE06 missed the measured gap by 0.3 eV on average.", "Coordinates of k are in the reciprocal axes of the conventional cell.", "The remaining notes are on the crystal's structure and ground state.", "Few compounds of Pa have been made, so a missing competing phase is likelier than usual.", "A partly filled 5f shell has several states in r²SCAN, and a calculation can end in one that is up to 0.1 eV per atom above the lowest, with another gap and another ranking of the magnetic orders.", "r²SCAN puts the filled 5f levels of protactinium too high and the empty ones too low, so the real gap may be much wider than r²SCAN's, as it was by 1.5 to 2 eV in our tests of three dioxides.", "With spin–orbit coupling a gap in r²SCAN+rVV10 is usually too narrow, so it needn't be nearer the real one than the gap without.", "r²SCAN+rVV10 can choose the wrong magnetic order, or give one to a crystal that really has none."], "caution": "Some of these results are doubtful; see the notes after them.", "values": {"refractive_index_at_long_wavelengths": 1.62, "electronic_permittivity": 2.62, "refractive_index_at_589_nm": 1.63, "refractive_index_at_589_nm_by_polarisation": {"at 47° from c": 1.59, "at 37° from a": 1.65, "along b": 1.66}, "birefringence_at_long_wavelengths": 0.065, "birefringence_at_589_nm": 0.07, "abbe_number": 55, "onset_of_direct_absorption_at_1_per_μm_eV": 4.45, "onset_above_band_gap_eV": 1.11, "onset_of_direct_absorption_at_10_per_μm_eV": 7.09, "direct_absorption_at_589_nm_per_μm": 0, "efficiency_of_an_ideal_solar_cell_0.5_μm_thick_by_direct_absorption_percent": 0.1}, "structure": {"cell": {"a": 11.507, "b": 7.558, "c": 5.594, "beta": 100.09}, "sites": [["Rb", "4i", 0.3358, 0, 0.683], ["Pa", "2a", 0, 0, 0], ["Cl", "8j", 0.1065, 0.2595, 0.789], ["F", "4i", 0.1441, 0, 0.2916]], "relaxed_in": "r²SCAN+rVV10", "starting_structure": "a calculated one from the Alexandria database"}, "ground_state": {"method": "r²SCAN+rVV10", "program": "dft", "energy_above_hull_meV_per_atom": 18, "magnetic_order": "ferromagnetic", "kind_of_order_is_decided_in_this_method": false}, "notes_on_the_results": {"notes": ["Every transition is moved up by 2.09 eV, which makes the least direct gap 3.35 eV, as in HSE06. That is also its band gap.", "The transition across r²SCAN+rVV10's least direct gap, at the zone-boundary point k = (0.5, 0.5, 0), is forbidden or nearly so: its Kane energy 2|p|²/m is under 0.01 eV. No transition at that point up to 3.0 eV higher has a mean Kane energy of 1 eV.", "Direct absorption that is under 1 per μm, but can still matter in a thick piece, begins at the least direct gap of 3.35 eV.", "Some polarisation reaches 1 per μm at 3.47 eV, and each has done so by 5.43 eV. But they don't all reach it at once until 7.00 eV.", "Up to 10 eV, the mean ε₂, smoothed by 0.1 eV, has peaks of 0.12 at 4.7 eV, 0.38 at 5.5 eV, 0.97 at 7.5 eV and 2.4 at 8.8 eV.", "The shift exceeds the gap that it corrects, so the strength of the absorption near the edge is uncertain. Where that absorption is strong, the index is uncertain too, even at long wavelengths. In a magnet one shift for all transitions is crude, and those within an ion's own shell, which colour many such crystals, are missing. With Pa, spin–orbit coupling could lower the edge by anything from almost nothing to about 1.2 eV, and no value from this spectrum is corrected for that. If p, d or f levels of Pa form a band edge, spin–orbit coupling mixes them, which can brighten a weak or forbidden transition, though not one that parity forbids, and can shrink the spread between polarisations. r²SCAN+rVV10 misplaces the f levels of Pa, so the transitions from or to them are unreliable.", "The remaining notes are on the crystal's structure and ground state.", "The ground state's moments on protactinium are the spins alone, without the orbital moments that spin–orbit coupling brings. The real moments on protactinium, and their order, may be quite different, or they may vanish.", "The magnetic order is undecided, since the lowest states are too close to rank with confidence.", "The gap depends on the order: in r²SCAN+rVV10 and on the same k-points, another state, with opposed spins and no net moment, has a gap that is 0.06 eV wider."]}, "run_times": {"this_property": ["HSE06 single point with band energies, 2 runs (9 atoms, 36 k-points, bands at 7 k-points, spin-polarised): 3.0 to 3.1 min each on 16 vCPUs (Intel Xeon).", "PBEsol+U single point, 2 runs (9 atoms, 12 k-points, spin-polarised): 12 to 18 s each on 4 vCPUs (Intel Xeon).", "PBEsol+U search for the lowest filling of the orbitals (9 atoms, 12 k-points, spin-polarised, light settings): 57 s on 4 vCPUs (Intel Xeon).", "r²SCAN+rVV10 single point with independent-particle optics, 2 runs (9 atoms, 252 k-points, spin-polarised): 74 s (1 k-point for the optics, 27 empty bands) and 7.7 min (56 empty bands, k·p interpolation between the k-points) on 16 vCPUs (Intel Xeon).", "Together these used 4.1 vCPU-hours."]}}